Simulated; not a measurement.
{"formula": "HfRh", "space_group": "Pm-3m", "property": "relaxed structure and ground state", "method": {"name": "vdW-DF-cx", "program": "VASP 6.6.1", "in_general": "The crystal is relaxed with density functional theory in VASP, a plane-wave PAW code, using vdW-DF-cx, a nonlocal van der Waals functional, with spin. DFT starts from a learned potential's guess (PET-MAD or PET-OMat) where that lies near the starting structure, and from the starting structure too where the guess goes far. A few collinear magnetic orders are tried wherever a moment survives, and the relaxation keeps the starting symmetry unless such an order lowers it. All this is at 0 K, for perfectly ordered crystals, without zero-point energy, spin–orbit coupling or a Hubbard U. VASP gives the energies, forces and stresses, and our own optimiser moves the atoms and the cell, with the stress corrected for the finite cutoff."}, "structure": {"cell": {"a": 3.232}, "sites": [["Hf", "1a", 0, 0, 0], ["Rh", "1b", 0.5, 0.5, 0.5]], "relaxed_in": "vdW-DF-cx", "starting_structure": "a measured one from the Crystallography Open Database", "before_relaxation": {"space_group": "Pm-3m", "cell": {"a": 3.227}, "sites": [["Hf", "1a", 0, 0, 0], ["Rh", "1b", 0.5, 0.5, 0.5]]}}, "values": {"volume_Å3_per_atom": 16.88, "density_g_per_cm3": 13.84, "formation_energy_eV_per_atom": -0.837, "band_gap_eV": 0.0, "magnetic_order": "none"}, "measured": ["Measured at an unlisted temperature: a = 3.227 Å (Zeitschrift für Metallkunde 55, 704, 1964; COD 1522742). The relaxed volume is 0.5% larger."], "notes_on_the_results": {"notes": ["Relaxed HfRh: space group Pm-3m, 2 atoms in the primitive cell, 16.88 Å³ per atom, 13.84 g/cm³", "Neighbours: Hf has 8 Rh at 2.80 Å and 6 Hf at 3.23 Å. Rh has 8 Hf at 2.80 Å and 6 Rh at 3.23 Å.", "Formation energy: −0.837 eV per atom, from hcp Hf (space group P6_3/mmc) and fcc Rh (space group Fm-3m).", "Magnetism: no moments. No lower state came from starting with parallel or opposed spins.", "Band gap (vdW-DF-cx): none, so it is a metal. The density of states at the Fermi level, averaged over about 0.1 eV, is 0.92 per eV per atom."]}, "run_times": {"this_calculation": ["VASP, vdW-DF-cx single point, 9 runs (light settings): from 11 s (2 atoms, 1,458 k-points) to 63 s (4 atoms, 864 k-points, spin-polarised) on 16 vCPUs, summing to 4.4 min.", "The learned potential PET-OMat, finite-difference Hessian to precondition DFT's relaxation, 2 runs (2 atoms): 7 to 8 s each on 4 vCPUs (AMD EPYC).", "VASP, vdW-DF-cx relaxation, 2 runs (2 atoms, 3 steps): 28 s (1,372 k-points) and 39 s (3,456 k-points) on 16 vCPUs (AMD EPYC).", "VASP, vdW-DF-cx single point with band energies (2 atoms, 1,372 k-points, bands at 140 k-points): 29 s on 16 vCPUs (Intel Xeon).", "Together these used 96 vCPU-minutes."]}}